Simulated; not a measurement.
{"formula": "PbCrTcO6", "space_group": "P312", "property": "effective masses", "method": {"name": "r²SCAN without spin–orbit coupling or phonons, as the bare bands' conductivity masses, averaged over each edge's carriers at 300 K", "program": "The DFT code and BoltzTraP2 26.3.1"}, "notes": ["A carrier's mass is the harmonic mean over directions.", "The distance to the next band is the least at one k-point, among the states within 0.1 eV of the edge.", "A density-of-states mass is that of one band with both spins which would hold as many carriers.", "Spin–orbit coupling on its heavy atoms can change the masses markedly.", "The moments are held in their order, which a real crystal may have lost at 300 K. Another order, even of nearly the same energy, can halve or double a heavy mass.", "Coordinates of k are in the reciprocal axes of the conventional cell.", "The remaining notes are on the crystal's structure and ground state.", "r²SCAN can choose the wrong magnetic order, or give one to a crystal that really has none."], "caution": "Some of these results are doubtful; see the notes after them.", "structure": {"cell": {"a": 5.123, "c": 5.176}, "sites": [["Pb", "1a", 0, 0, 0], ["Cr", "1d", "1/3", "2/3", 0.5], ["Tc", "1f", "2/3", "1/3", 0.5], ["O", "6l", 0.3876, 0.0053, 0.7034]], "relaxed_in": "r²SCAN", "starting_structure": "a calculated one from the Alexandria database"}, "values": {"electron_mass_mₑ": 3.3, "electron_masses_by_direction_mₑ": {"in the ab plane": 9.5, "along c": 1.4}, "electron_density_of_states_mass_mₑ": 6.7, "effective_density_of_conduction_states_at_300_K_per_cm3": 4.3e+20, "conduction_bottom_at": "near k = (0.33, 0.33, 0.08)", "distance_to_the_next_conduction_band_of_its_spin_eV": 0.24, "distance_to_the_conduction_bottom_of_the_other_spin_eV": 0.37, "hole_mass_mₑ": 1.1, "hole_masses_by_direction_mₑ": {"in the ab plane": 0.81, "along c": 6.2}, "hole_density_of_states_mass_mₑ": 1.9, "effective_density_of_valence_states_at_300_K_per_cm3": 6.6e+19, "valence_top_at": "near k = (0.33, 0.33, 0.42)", "distance_to_the_next_valence_band_of_its_spin_eV": 0.2, "distance_to_the_valence_top_of_the_other_spin_eV": 0.13}, "ground_state": {"method": "r²SCAN", "program": "dft", "energy_above_hull_meV_per_atom": 79, "magnetic_order": "ferromagnetic"}, "notes_on_the_results": {"notes": ["HSE06 puts the conduction bottom at L, so the electrons' masses may differ from these.", "HSE06 puts the valence top at A, so the holes' masses may differ from these.", "The gap of these bands, 0.12 eV, is well under HSE06's, 0.53, but HSE06 can overstate the gaps of such compounds, so either may be the nearer.", "The real crystal may be a metal, without these band edges.", "The remaining notes are on the crystal's structure and ground state.", "Without a U, the gap in r²SCAN of a compound with moments on an open d shell can be several times too narrow."], "on_the_method": {"known_error": "We have no test on magnets or on bands as narrow as its electrons', whose masses depend strongly on the functional, and whose real carriers often hop as small polarons."}}, "run_times": {"this_property": ["r²SCAN single point with band energies, 5 runs (9 atoms, 8×8×8 k-mesh, spin-polarised): from 6 s (bands at 65 k-points) to 23 s (bands at 320 k-points) on 16 vCPUs, summing to 64 s.", "r²SCAN single point with band energies (9 atoms, 8×8×8 k-mesh, bands at 2 k-points, spin-polarised): 45 s on 4 vCPUs (Intel Xeon).", "BoltzTraP2, band interpolation and Boltzmann transport (9 atoms, 8 bands, 543 irreducible k-points): 11 s on 4 vCPUs (AMD EPYC).", "Together these used 21 vCPU-minutes."]}}